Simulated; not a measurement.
{"formula": "Ni4ZnGa", "space_group": "C2/m", "property": "optical response and colour of a metal", "method": {"name": "r²SCAN", "program": "dft", "known_error": "In our tests on 21 metals, its reflectance near 633 nm missed the measured one by 4 percentage points in the median, but by 19 to 28 in copper, TiN and AuAl₂, and in an earlier test by 38 in VN."}, "notes": ["The spectrum is that of independent particles, without local fields or spin–orbit coupling. The free electrons' damping isn't calculated, but taken as 0.1 eV. The transitions between bands are smeared by 0.1 eV, and their lifetimes, which would smooth peaks and dips, are left out.", "A reflectance is a flat surface's at normal incidence, and the colour is that of its mirror reflection in daylight. They and ε are means over polarisations. The film is free-standing and has that mean ε, and the sunlight is AM1.5G. The sphere is far smaller than the wavelength, and a value for a range is a mean over photon energy.", "The lowest plasmon is taken as the first energy at which ε₁ rises through zero with an ε₂ under 2, or under 5 if that zero is sharp. The strongest peak of energy loss can lie far higher. Over 8 eV ε₁ often grazes zero, so the plasmon can be many eV wide, and another zero could have counted. Its energy hasn't been tested against measurement."], "structure": {"cell": {"a": 8.375, "b": 2.596, "c": 6.806, "beta": 113.93}, "sites": [["Ni", "4i", 0.3319, 0, 0.1678], ["Ni", "4i", 0.3353, 0, 0.6657], ["Zn", "2a", 0, 0, 0], ["Ga", "2c", 0, 0, 0.5]], "relaxed_in": "r²SCAN", "starting_structure": "a calculated one from the Alexandria database"}, "values": {"unscreened_plasma_energy_of_free_electrons_eV": 5.26, "least_unscreened_plasma_energy_over_polarisations_eV": 5.0, "polarisation_of_plasmon_and_onset": "none, as they are those of the mean ε", "lowest_plasmon_eV": 16.23, "interband_onset_eV": null, "reflectance_percent": {"450 nm": 47, "550 nm": 53, "633 nm": 59, "650 nm": 60}, "permittivity_at_633_nm": {"ε1": -7.0, "ε2": 14}, "interband_ε2": {"0.5 eV": 55, "0.75 eV": 40, "1 eV": 34, "1.25 eV": 26, "1.5 eV": 20, "2 eV": 13, "3 eV": 8.8, "5 eV": 9.3}, "plasmonic_quality_−ε1/ε2_at_633_nm": 0.51, "colour_CIELAB": {"L*": 78, "a*": 3, "b*": 7, "C*": 8}, "sunlight_absorbed_by_an_opaque_piece_percent": 37, "daylight_through_a_10_nm_film_percent": 34, "width_of_hyperbolic_range_eV": 0.0, "absorption_of_a_small_sphere_in_water_um2_per_um3": {"400 to 700 nm": 23, "700 to 1350 nm": 5.3}, "mean_interband_ε2_from_800_to_2500_nm": 33}, "ground_state": {"method": "r²SCAN", "program": "dft", "energy_above_hull_meV_per_atom": 86, "magnetic_order": "none"}, "notes_on_the_results": {"notes": ["The free electrons' plasma energy is 5.26 eV (5.4 perpendicular to the bc plane, 5.4 along b and 5.0 along c). The mean ε₁ first rises through zero at 3.27 eV, but with an ε₂ of 7.9 that is too damped to count as a plasmon. The lowest zero that is sharp, or has little loss, is the plasmon at 16.23 eV.", "Up to 8 eV, the mean ε₂ of the transitions between bands has a local peak of 10 at 5.2 eV. It is already over 1 at 0.3 eV, the lowest energy that is looked at, so no onset is given. A clear window, in which it stays under 1 just above the plasmon, is looked for only where the plasmon lies under 5 eV.", "At 633 nm, by axis, ε is −11 + 15i along c, −4.8 + 15i perpendicular to the bc plane and −4.6 + 12i along b. Depending on the polarisation, the reflectance runs from 54 to 68%, a contrast of 13 points by the unrounded values.", "The absorption of a small sphere of it in water has no strong, clear peak between 0.5 and 5 eV, but rises to 46 μm² per μm³ by 5 eV. The sphere's plasmon needs ε₁ near −3.5 and a small ε₂.", "From 2.72 eV to 3.42 eV, ε₁ is negative for one polarisation and positive for another, and that is the widest of several such stretches. But to count as hyperbolic it has to be larger in size than ε₂ in both, and no such range is 0.05 eV wide. Within that stretch it comes nearest at 3.19 eV, where ε is −1.5 + 7.4i at 13° from c and 1.5 + 7.8i along b."]}, "run_times": {"this_property": ["r²SCAN single point with independent-particle optics (6 atoms, 972 k-points, 94 bands, k·p interpolation between the k-points): 3.6 min on 4 vCPUs (Intel Xeon)."]}}